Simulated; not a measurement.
{"formula": "La6Co2Ru", "space_group": "C2/m", "property": "magnetic ground state among collinear orders", "method": {"name": "r²SCAN", "program": "dft", "known_error": "On metals of V to Ni other than oxides and halides in our tests, it told rightly whether a magnet has a net moment or is an antiferromagnet in 82 of 96, made strong magnets' net moments 14% too large on average, and gave moments to 13 of 22 that have no magnetic order. Its competing phases and elements may have used any of our builds. Put on one zero, their energies agreed within 0.13 meV per atom in nine of ten, but about one magnetic run in fifty ended in another state."}, "notes": ["r²SCAN puts the magnetic metals Cr, Fe and Co too low in energy beside many of their compounds, so one that has been made can seem unstable, most of all where that element is among its competing phases."], "caution": "Some of these results are doubtful; see the notes after them.", "values": {"magnetic_order": "none", "kind_of_order_is_decided_in_this_method": true, "net_moment_μB_per_formula_unit": 0.0}, "structure": {"cell": {"a": 13.879, "b": 3.97, "c": 9.547, "beta": 84.99}, "sites": [["La", "4i", 0.0767, 0, 0.7147], ["La", "4i", 0.3269, 0, 0.6159], ["La", "4i", 0.3606, 0, 0.9755], ["Co", "4i", 0.2829, 0, 0.2986], ["Ru", "2a", 0, 0, 0]], "relaxed_in": "r²SCAN", "starting_structure": "a calculated one from the Alexandria database"}, "ground_state": {"method": "r²SCAN", "program": "dft", "energy_above_hull_meV_per_atom": 119}, "notes_on_the_results": {"notes": ["The crystal's relaxation moved far from the starting structure.", "No lower state came from starting with parallel spins."]}}